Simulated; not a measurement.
{"formula": "Pr2O3", "space_group": "P-3m1", "property": "relaxed structure and ground state", "method": {"name": "r²SCAN", "program": "VASP 6.6.1", "in_general": "The crystal is relaxed with density functional theory in VASP, a plane-wave PAW code, using r²SCAN, a meta-GGA functional, with spin. DFT starts from a learned potential's guess (PET-MAD or PET-OMat) where that lies near the starting structure, and from the starting structure too where the guess goes far. A few collinear magnetic orders are tried wherever a moment survives, and the relaxation keeps the starting symmetry unless such an order lowers it. All this is at 0 K, for perfectly ordered crystals, without zero-point energy, spin–orbit coupling, a Hubbard U or long-range dispersion forces. VASP gives the energies, forces and stresses, and our own optimiser moves the atoms and the cell, with the stress corrected for the finite cutoff.", "caveats": ["Holding 4f in the core leaves false steps in formation energy. Beyond La's own error against measurement, our sesquioxides in plain r²SCAN are bound too weakly by 0.4 eV for each Pr, 0.2 for Nd and 0.1 for Sm, Gd or Lu, and too strongly by 0.1 for Tb to Er and 0.25 for Tm.", "The steps are smaller in halides and alloys. The energy above competing phases mostly cancels these steps. A frozen 4f shell overstates the lanthanides' contraction. In our r²SCAN tests against measured cells, insulators' volumes were typically 2% too large with Pr or Nd and 1 to 2% too small with Dy to Tm, against 0.5% too large with Y, La or Lu.", "A structure of 1926 has it in P321. This is the accepted one, in P-3m1.", "Our PAW files hold the 4f electrons of Pr in the core, as those of a trivalent ion, so its 4f moments and levels are left out unless a method treats that shell by name."]}, "notes": ["Pr is calculated as trivalent, with its 4f electrons held in the core, so their moment and levels are left out.", "Holding 4f in the core leaves false steps in formation energy. Beyond La's own error against measurement, our sesquioxides in plain r²SCAN are bound too weakly by 0.4 eV for each Pr, 0.2 for Nd and 0.1 for Sm, Gd or Lu, and too strongly by 0.1 for Tb to Er and 0.25 for Tm. The steps are smaller in halides and alloys. The energy above competing phases mostly cancels these steps. A frozen 4f shell overstates the lanthanides' contraction. In our r²SCAN tests against measured cells, insulators' volumes were typically 2% too large with Pr or Nd and 1 to 2% too small with Dy to Tm, against 0.5% too large with Y, La or Lu."], "values": {"volume_Å3_per_atom": 15.92, "density_g_per_cm3": 6.88, "formation_energy_eV_per_atom": -3.582, "band_gap_eV": 4.19, "least_direct_gap_eV": 4.49, "magnetic_order_without_4f_moments": "none"}, "structure": {"cell": {"a": 3.89, "c": 6.074}, "sites": [["Pr", "2d", "1/3", "2/3", 0.2475], ["O", "1a", 0, 0, 0], ["O", "2d", "1/3", "2/3", 0.6453]], "relaxed_in": "r²SCAN", "starting_structure": "a calculated one from the Materials Project", "before_relaxation": {"space_group": "P-3m1", "cell": {"a": 3.889, "c": 6.059}, "sites": [["Pr", "2d", "1/3", "2/3", 0.2472], ["O", "1a", 0, 0, 0], ["O", "2d", "1/3", "2/3", 0.6455]]}}, "notes_on_the_results": {"notes": ["Relaxed Pr₂O₃: space group P-3m1, 5 atoms in the primitive cell, 15.92 Å³ per atom, 6.88 g/cm³", "Neighbours: Pr has 7 O (3 at 2.34, 1 at 2.42 and 3 at 2.70 Å). O1 has 6 Pr at 2.70 Å. O2 has 4 Pr (3 at 2.34 and 1 at 2.42 Å). The shortest Pr–Pr distance is 3.75 Å.", "Formation energy: −3.582 eV per atom, from double hcp Pr (space group P6_3/mmc) and O₂ molecules.", "Magnetism: no moments survive from a start with parallel spins. Pr's 4f moment is left out, since its 4f electrons are held in the core.", "Band gap (r²SCAN): 4.19 eV, indirect, from Γ to K. The least direct gap is 4.49 eV, at K."]}, "run_times": {"this_calculation": ["VASP, r²SCAN single point, 2 runs (5 atoms): 28 s (75 k-points, spin-polarised, light settings) and 29 s (288 k-points) on 4 vCPUs (AMD EPYC).", "The learned potential PET-OMat, finite-difference Hessian to precondition DFT's relaxation (5 atoms): 9 s on 4 vCPUs (AMD EPYC).", "VASP, r²SCAN relaxation (5 atoms, 75 k-points, 2 steps): 29 s on 4 vCPUs (AMD EPYC).", "VASP, r²SCAN single point with band energies (5 atoms, 144 k-points, bands at 108 k-points): 52 s on 4 vCPUs (AMD EPYC).", "Together these used 9.8 vCPU-minutes."]}}